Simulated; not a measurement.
{"formula": "Nd2Ni2In", "space_group": "P4/mbm", "property": "orbital make-up of the electronic states", "method": {"name": "r²SCAN, with Löwdin's projections of the states", "program": "our DFT code", "known_error": "In our tests on 61 crystals, our DFT code and VASP agreed within 0.05 eV on a centre and 1 point on a share nine times in ten, but another choice of orbitals often changes a share by 10 to 60% of itself, and typically moves a centre by 0.1 eV, or by 0.3 for an early metal's d and 0.7 for a metal's p."}, "notes": ["Our DFT code projects the states on free atoms' orbitals, made orthogonal by Löwdin's method, and our own script averages over energy, so counts and shares are approximate.", "A shell's centre is the mean energy of the middle 80% of its filled states, over all its element's atoms, and its marks are the means around their 10% and 90% points. Its count includes its share of the bonds, so a formally empty shell has one too.", "Energies are from the Fermi level, and states are counted down to −12 eV, or −17 for Nd 5d, In 5s and In 5p. A shell may have gaps between its marks, so its centre is a mean and needn't be a level. Weight in a distant band can pull a mark far out, and the centre too.", "Densities of states are of both spins, and are converged to about 5%, except beside narrow peaks and in dips. Those at the Fermi level are averaged over about 0.1 eV, so beside a steep edge they take in its tail.", "The rest of the states lies in shells that aren't named, such as most elements' outer s, or in no orbital, as between the atoms. Most metals' empty p shells aren't projected on, so their neighbours' counts and shares take in part of that weight.", "The d shell of Nd is wide enough to take in part of the neighbours' states, so its weight in the filled states and at the Fermi level can be too high.", "These states are calculated without spin–orbit coupling, which would split In 5p.", "The remaining notes are on the crystal's structure and ground state.", "A real form can lie above another if it is made at high pressure or temperature. DFT can also misrank two forms, as r²SCAN puts rutile above anatase, and hcp Co above bcc.", "Nd is calculated as trivalent, with its 4f electrons held in the core, so their moment and levels are left out. Its PAW file is pslibrary's, regenerated with an added f projector that was set by agreement with VASP."], "values": {"filled_shells": {"Nd 5d": {"electrons_per_atom": 2.3, "centre_eV": -2.12, "lower_mark_eV": -4.5, "upper_mark_eV": -0.4}, "Ni 3d": {"electrons_per_atom": 8.9, "centre_eV": -1.68, "lower_mark_eV": -2.5, "upper_mark_eV": -0.9}, "In 5s": {"electrons_per_atom": 1.2, "centre_eV": -5.76, "lower_mark_eV": -6.7, "upper_mark_eV": -2.8}, "In 5p": {"electrons_per_atom": 2.2, "centre_eV": -2.04, "lower_mark_eV": -4.0, "upper_mark_eV": -0.4}}, "states_at_the_fermi_level_per_eV_per_atom": 0.64, "mean_states_per_eV_per_atom_in_ranges_from_the_fermi_level": {"−1.5 to 0 eV": 1.3, "−0.3 to 0 eV": 0.69, "0 to 0.3 eV": 0.68, "0 to 1.5 eV": 0.68}, "shares_at_the_fermi_level_percent": {"Nd 5d": 39, "Ni 3d": 27, "In 5p": 19, "In 5s": 1, "the rest": 13}, "states_at_the_fermi_level_per_eV_per_atom_of_its_element": {"Nd 5d": 0.62, "Ni 3d": 0.44, "In 5s": 0.044, "In 5p": 0.61}}, "structure": {"cell": {"a": 7.509, "c": 3.814}, "sites": [["Nd", "4g", 0.1784, 0.6784, 0], ["Ni", "4h", 0.3844, 0.8844, 0.5], ["In", "2b", 0, 0, 0.5]], "relaxed_in": "r²SCAN", "starting_structure": "a calculated one from the Materials Project"}, "ground_state": {"method": "r²SCAN", "program": "our DFT code", "energy_above_hull_meV_per_atom": 25, "magnetic_order_without_4f_moments": "none"}, "notes_on_the_results": {"notes": ["Within 1.5 eV of the Fermi level the density of states, per eV and atom and averaged over about 0.1 eV, is highest (3.04) at −1.25 eV. It stays above half of that from −2.53 to −1.02 eV, which reaches beyond those 1.5 eV. Within 1.5 eV of the Fermi level it is lowest (0.58) at +0.75 eV.", "The remaining notes are on the crystal's structure and ground state.", "The crystal lies 25 meV per atom above another structure of this formula, one built by analogy with a form of Sm₂Ni₂In, in space group Cmmm."]}, "run_times": {"this_property": ["Our DFT code, r²SCAN single point with density of states (10 atoms, 225 k-points, 1,377-point k-mesh for the density of states): 24 s on 16 vCPUs (AMD EPYC)."]}}